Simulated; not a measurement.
{"formula": "MnZnSb", "space_group": "P2_1/m", "property": "electric field gradients and quadrupole couplings", "method": {"name": "r²SCAN", "program": "dft", "known_error": "In our tests on 74 crystals, none a known magnet or with a U, 83 quadrupole couplings lay typically 10% from the measured ones, but small ones can be far off, and in four salts with nearly degenerate d orbitals Fe's Mössbauer splittings were mostly 1.6 to 3 times too large."}, "notes": ["The gradients are for atoms at rest. Vzz is the tensor's principal value of largest size. A coupling is the size of eQVzz/h, for the isotope's tabulated quadrupole moment Q (Stone, IAEA, INDC(NDS)-0833, 2021).", "Spin–orbit coupling is left out, which can move the gradients at and beside Sb. In our tests it moved some heavy elements' by next to nothing, and Bi's in Bi₂Se₃ by over half.", "The gradients are those of the magnetic state, whose order, uneven filling of the orbitals or slight distortion can give a site a gradient or an asymmetry that the structure's symmetry forbids. Where it makes a site's atoms differ, the largest is given. An NQR line leaves out the hyperfine field of that order, which would split it.", "The remaining notes are on the crystal's structure and ground state.", "r²SCAN can give a metal moments that are too large, or that the real one lacks, and can choose the wrong order.", "r²SCAN's large moments on Mn made several metals' volumes over 5% too large in our tests."], "caution": "Some of these results are doubtful; see the notes after them.", "structure": {"cell": {"a": 4.337, "b": 4.227, "c": 6.192, "beta": 91.81}, "sites": [["Mn", "2e", 0.2269, 0.25, 0.4994], ["Zn", "2e", 0.7369, 0.25, 0.2258], ["Sb", "2e", 0.7242, 0.25, 0.7881]], "relaxed_in": "r²SCAN", "starting_structure": "a calculated one from the Open Quantum Materials Database"}, "values": {"sites": {"Mn": {"Vzz_1e21_V_per_m2": 1.33, "asymmetry": 0.53, "isotope": "55Mn", "quadrupole_coupling_size_MHz": 10.6, "highest_NQR_line_MHz": 3.03}, "Zn": {"Vzz_1e21_V_per_m2": -2.5, "asymmetry": 0.51, "isotope": "67Zn", "quadrupole_coupling_size_MHz": 7.39, "highest_NQR_line_MHz": 2.12}, "Sb": {"Vzz_1e21_V_per_m2": -9.51, "asymmetry": 0.83, "Vzz_axis": "at 15° to its shortest bond (to Zn)", "isotope": "121Sb", "quadrupole_coupling_size_MHz": 125, "highest_NQR_line_MHz": 34.0}}}, "ground_state": {"method": "r²SCAN", "program": "dft", "energy_above_hull_meV_per_atom": 38, "magnetic_order": "antiferromagnetic"}, "notes_on_the_results": {"notes": ["By Löwdin's projections, Sb's p orbital along the axis of Vzz holds 1.45 electrons, and the two across it 1.37 each on average. These counts move charge from anions to cations, so they compare only between sites with like neighbours, and to about 0.03 electron. In our tests an imbalance of under 0.2 electron followed the gradient poorly.", "At Mn and Zn, a coarser mesh of k-points may change the gradient by up to a quarter, or by 0.04 × 10²¹ V/m² where it is small.", "Where the asymmetry is near 1, Vzz's sign and axis say little.", "The remaining notes are on the crystal's structure and ground state.", "The crystal's relaxation began in space group P4/nmm with 6 atoms in the primitive cell, and didn't keep that symmetry.", "Against the structure on which the magnetic orders were first compared, the lowest one's relaxation strains the crystal by up to 3.0% and shifts atoms by up to 0.11 Å."]}, "run_times": {"this_property": ["r²SCAN single point with electric field gradients, 2 runs (12 atoms, spin-polarised): 34 s (400 k-points) and 56 s (880 k-points) on 16 vCPUs (AMD EPYC).", "r²SCAN single point (12 atoms, 432 k-points, spin-polarised): 50 s on 16 vCPUs (AMD EPYC).", "Together these used 37 vCPU-minutes."]}}